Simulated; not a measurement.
{"formula": "CaLa2Cu3", "space_group": "P4/mmm", "property": "relaxed structure and formation energy", "method": {"name": "r²SCAN", "program": "dft", "known_error": "On alloys and other crystals with few anions or none in our tests, it missed measured formation enthalpies by 0.05 eV per atom and volumes by 1.5% on average. Its competing phases and elements may have used any of our builds. Put on one zero, their energies agreed within 0.13 meV per atom in nine of ten, but about one magnetic run in fifty ended in another state."}, "notes": ["The hull is built from a list of measured and predicted phases of these elements, in the same method. Most of those were relaxed by a learned potential and then loosely by DFT, which in a few left the potential's cell as it was.", "In our tests the cohesive energies of 22 transition metals missed by 0.4 eV per atom on average, and a compound carries its elements' errors in proportion.", "The states at the Fermi level are averaged over about 0.1 eV.", "A label such as Cu1 counts that element's sites, in the structure's order.", "The formation energy is relative to fcc Ca, double hcp La and fcc Cu.", "Our list of phases has no other structure of this formula, so none was compared."], "structure": {"cell": {"a": 3.604, "c": 10.907}, "sites": [["Ca", "1a", 0, 0, 0], ["La", "2g", 0, 0, 0.3297], ["Cu", "1d", 0.5, 0.5, 0.5], ["Cu", "2h", 0.5, 0.5, 0.1701]], "relaxed_in": "r²SCAN", "before_relaxation": {"source": "a guess, made by putting other elements into a known structure and scaling its cell", "space_group": "P4/mmm", "cell": {"a": 3.599, "c": 10.987}, "sites": [["Ca", "1a", 0, 0, 0], ["La", "2g", 0, 0, 0.3392], ["Cu", "1d", 0.5, 0.5, 0.5], ["Cu", "2h", 0.5, 0.5, 0.1963]]}}, "values": {"formation_energy_eV_per_atom": -0.078, "energy_above_hull_meV_per_atom": 73, "cohesive_energy_eV_per_atom": 3.68, "band_gap_eV": 0.0, "states_at_fermi_level_per_eV_per_atom": 0.76, "unenhanced_sommerfeld_coefficient_mJ_per_K2_per_mol_of_atoms": 1.8, "density_g_per_cm3": 5.96, "volume_Å3_per_atom": 23.61, "magnetic_order": "none", "dimensions_of_bonding": 3, "is_polar": false, "nearest_neighbours_Å": {"La–Cu": 3.09, "Ca–Cu": 3.15}, "neighbours": {"Ca": "8 Cu at 3.15 Å, 2 La at 3.60 Å and 4 Ca at 3.60 Å", "La": "8 Cu (4 at 3.09 and 4 at 3.15 Å), 1 Ca at 3.60 Å and 5 La (4 at 3.60 and 1 at 3.71 Å)", "Cu1": "8 La at 3.15 Å", "Cu2": "4 La at 3.09 Å and 4 Ca at 3.15 Å"}, "shortest_distances_of_other_pairs_Å": {"Cu–Cu": 3.6}, "lowest_mixture_of_other_formulas": [{"formula": "LaCu2", "space_group": "P6/mmm", "share_of_atoms": 0.5, "formation_energy_eV_per_atom": -0.195, "structure_is_from": "the Materials Project"}, {"formula": "LaCu", "space_group": "Pnma", "share_of_atoms": 0.333, "formation_energy_eV_per_atom": -0.162, "structure_is_from": "the Materials Project"}, {"formula": "Ca", "share_of_atoms": 0.167}], "energy_above_that_mixture_meV_per_atom": 73}, "notes_on_the_results": {"notes": ["DFT reaches this structure both by itself and after a learned potential has taken the relaxation's first steps. No distortion of lower symmetry was looked for, except any that an order of spins or orbitals brings, so the crystal may be unstable against one.", "No lower state came from starting with parallel or opposed spins."]}, "run_times": {"relaxation_and_ground_state": ["The learned potential PET-MAD, first guess at the structure, which DFT may not use (6 atoms): 13 s on 4 vCPUs (AMD EPYC).", "r²SCAN single point, 12 runs: from 5 s (6 atoms, 256 k-points, light settings) to 30 s (12 atoms, 128 k-points, spin-polarised, light settings) on 4 vCPUs (AMD EPYC), summing to 3.3 min.", "r²SCAN relaxation, 2 runs (6 atoms): 15 s (128 k-points, 5 steps) and 18 s (288 k-points, 4 steps) on 4 vCPUs (AMD EPYC).", "r²SCAN relaxation (6 atoms, 588 k-points, 4 steps): 9 s on 16 vCPUs (AMD EPYC).", "r²SCAN single point with band energies (6 atoms, 324 k-points, bands at 156 k-points): 17 s on 4 vCPUs (AMD EPYC).", "Together these used 20 vCPU-minutes."]}}